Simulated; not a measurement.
{"formula": "Sr2Pt3AuAs4", "space_group": "P-4m2", "property": "optical response and colour of a metal", "method": {"name": "r²SCAN", "program": "dft", "known_error": "In our tests on 21 metals, its reflectance near 633 nm missed the measured one by 4 percentage points in the median, but by 19 to 28 in copper, TiN and AuAl₂, and in an earlier test by 38 in VN."}, "notes": ["The spectrum is that of independent particles, without local fields or spin–orbit coupling. The free electrons' damping isn't calculated, but taken as 0.1 eV. The transitions between bands are smeared by 0.1 eV, and their lifetimes, which would smooth peaks and dips, are left out.", "A reflectance is a flat surface's at normal incidence, and the colour is that of its mirror reflection in daylight. They and ε are means over polarisations. The film is free-standing and has that mean ε, and the sunlight is AM1.5G. The sphere is far smaller than the wavelength, and a value for a range is a mean over photon energy.", "The lowest plasmon is taken as the first energy at which ε₁ rises through zero with an ε₂ under 2, or under 5 if that zero is sharp. The strongest peak of energy loss can lie far higher. Over 8 eV ε₁ often grazes zero, so the plasmon can be many eV wide, and another zero could have counted. Its energy hasn't been tested against measurement."], "values": {"unscreened_plasma_energy_of_free_electrons_eV": 4.04, "least_unscreened_plasma_energy_over_polarisations_eV": 2.94, "polarisation_of_plasmon_and_onset": "across c", "lowest_plasmon_eV": 14.83, "interband_onset_eV": null, "reflectance_percent": {"450 nm": 40, "550 nm": 43, "633 nm": 51, "650 nm": 54}, "permittivity_at_633_nm": {"ε1": -3.4, "ε2": 9.8}, "interband_ε2": {"0.5 eV": 44, "0.75 eV": 30, "1 eV": 34, "1.25 eV": 31, "1.5 eV": 21, "2 eV": 9.5, "3 eV": 7.5, "5 eV": 7.5}, "plasmonic_quality_−ε1/ε2_at_633_nm": 0.35, "colour_CIELAB": {"L*": 72, "a*": 4, "b*": 5, "C*": 6}, "sunlight_absorbed_by_an_opaque_piece_percent": 44, "daylight_through_a_10_nm_film_percent": 41, "width_of_hyperbolic_range_eV": 0.0, "absorption_of_a_small_sphere_in_water_um2_per_um3": {"400 to 700 nm": 24, "700 to 1350 nm": 5.9}, "mean_interband_ε2_from_800_to_2500_nm": 31}, "structure": {"cell": {"a": 4.495, "c": 10.112}, "sites": [["Sr", "2g", 0, 0.5, 0.2512], ["Pt", "1a", 0, 0, 0], ["Pt", "2g", 0, 0.5, 0.6148], ["Au", "1b", 0.5, 0.5, 0], ["As", "1c", 0.5, 0.5, 0.5], ["As", "1d", 0, 0, 0.5], ["As", "2g", 0, 0.5, 0.8605]], "relaxed_in": "r²SCAN", "starting_structure": "a calculated one from the Alexandria database"}, "ground_state": {"method": "r²SCAN", "program": "dft", "energy_above_hull_meV_per_atom": 107, "magnetic_order": "none"}, "notes_on_the_results": {"notes": ["The free electrons' plasma energy is 4.04 eV (4.5 across c and 2.9 along c). The plasmon is given for light polarised across c, where the crystal conducts best. That polarisation's ε₁ first rises through zero at 2.10 eV, but with an ε₂ of 10 that is too damped to count as a plasmon. The lowest zero that is sharp, or has little loss, is the plasmon at 14.83 eV.", "For light polarised across c, the ε₂ of the transitions between bands is already over 1 at 0.3 eV, the lowest energy that is looked at, so no onset is given. A clear window, in which it stays under 1 just above the plasmon, is looked for only where the plasmon lies under 5 eV.", "At 633 nm, depending on the polarisation, it reflects 48% across c and 56% along c, a contrast of 8 points.", "The absorption of a small sphere of it in water has no strong, clear peak between 0.5 and 5 eV. The sphere's plasmon needs ε₁ near −3.5 and a small ε₂.", "From 6.86 eV to 8 eV, the highest that is looked at, ε₁ is negative for one polarisation and positive for another, and that is the widest of several such stretches. But to count as hyperbolic it has to be larger in size than ε₂ in both, and no such range is 0.05 eV wide. Within that stretch it comes nearest at 7.60 eV, where ε is −1.2 + 6.0i across c and 0.90 + 5.7i along c."]}, "run_times": {"this_property": ["r²SCAN single point with independent-particle optics (10 atoms, 294 k-points, 147-point k-mesh for the optics, 162 bands, k·p interpolation between the k-points): 2.3 min on 4 vCPUs (Intel Xeon)."]}}